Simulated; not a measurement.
{"material": "amorphous Si₉₄Sr₆ oxynitride with 39% N", "family": "silicate glasses and oxynitrides", "design": {"base": "Si", "second": "Sr", "second_percent": 6, "third": null, "third_percent": 0, "fourth": null, "fourth_percent": 0, "nitrogen": 39}, "nominal_atomic_percent": {"N": 24.13, "O": 37.75, "Si": 35.83, "Sr": 2.29}, "method": "One cell of this glass, which learned potentials quenched from the melt and DFT then relaxed. One cell's values scatter about the glass's. Springs kept the hot anions from pairing. So fast a quench leaves more disorder than a real glass has, and the composition may really crystallise or unmix. VASP then calculated the cells in r²SCAN+rVV10 at one k-point, without spin. A cell counts as relaxed if no force is over 0.15 eV/Å. A learned potential proposes how the ions follow a strain or a field, and directions in which it slides are pinned. That can leave one cell's modulus a fifth too high. The moduli are Voigt's averages, an upper bound. Neighbours are counted within 1.32 times the cation's usual distance to its three nearest anions, and their means are over the cations. The mean bond length averages each kind of bond's median. The formation energy is from the elements' crystals and molecules, whose runs had their own cutoff and k-meshes, with no correction. The electrons' responses are plain r²SCAN's. The spectrum is of independent electrons on a finer mesh, with the empty bands raised by HSE06's shift. Tauc's line is fitted where α is 30,000 to 200,000 per cm, and no gap is given where it ends well below the cells' lowest transitions. The index is at 633 nm, from ε∞ in a finite field, with that spectrum's dispersion.", "check_against_measurements": {"summary": "Against measurements on dense films and bulk glasses of oxides and oxynitrides, this method's mean error, and its root-mean-square error in a change, were: density 1% low and 5% (45 cases); Young's modulus 18% low and 21% (29 cases); index 1% high and 3% (34 cases); dielectric constant κ 3% low and 37% (76 cases); Tauc gap 13% low and 23% (31 cases, and 1 with no value). Over amorphous materials of all sorts, they were 1% high and 2% for 50 bond lengths, and 1% high and 13% for 53 coordination numbers. No formation energy or thermal conductivity was compared.", "properties": {"density": {"bar": "met", "least_change_taken_as_resolved": "12%"}, "Young's modulus": {"bar": "missed, with an error in a change of 21% (23% among films), against a bar of 11% and 64% for predicting no change", "least_change_taken_as_resolved": "26%"}, "refractive index": {"bar": "missed, with an error in a change of 4.1% among films, against a bar of 3.5% and 19% for predicting no change", "least_change_taken_as_resolved": "7%"}, "dielectric constant κ": {"bar": "missed, with an error in a change of 37% (45% among films), against a bar of 15% and 90% for predicting no change", "least_change_taken_as_resolved": "57%"}, "Tauc gap": {"bar": "missed, with an error in a change of 23%, against a bar of 9% and 39% for predicting no change", "least_change_taken_as_resolved": "26%"}, "mean bond length": {"bar": "missed, with an error in a change of 2.7% among films, against a bar of 2% and 22% for predicting no change", "least_change_taken_as_resolved": "4%"}, "mean coordination number": {"bar": "missed, with an error in a change of 13% (15% among films), against a bar of 10% and 69% for predicting no change", "least_change_taken_as_resolved": "17%"}}}, "atoms_in_the_cell": {"N": 24, "O": 37, "Si": 35, "Sr": 3}, "density_g_per_cm3": 2.702, "youngs_modulus_gpa": 103.772, "mean_coordination": 4.184, "mean_bond_length_angstrom": 1.802, "formation_energy_ev_per_atom": -2.172, "static_dielectric_constant": 6.359, "refractive_index": 1.69, "tauc_gap_ev": 5.402, "bulk_modulus_gpa": 68.79, "shear_modulus_gpa": 41.556, "electronic_dielectric_constant": 2.8, "hse06_gap_between_levels_at_gamma_ev": 4.23, "failures": [], "structure_from_the_learned_potential": {"cubic_cell_side_angstrom": 11.023, "positions_angstrom": {"N": [[0.864, 4.212, 4.221], [6.104, 10.825, 6.524], [1.039, 1.28, 4.9], [6.704, 7.078, 3.965], [2.299, 0.234, 9.864], [1.28, 5.312, 8.137], [10.881, 7.56, 2.024], [2.746, 2.47, 2.978], [9.89, 8.454, 7.84], [2.708, 2.87, 5.821], [1.224, 7.036, 4.293], [6.095, 0.526, 9.363], [7.85, 3.183, 7.534], [0.279, 0.912, 2.223], [4.237, 0.825, 4.332], [5.487, 1.955, 1.876], [3.896, 9.151, 11.016], [2.563, 8.327, 2.601], [10.728, 3.385, 6.687], [1.203, 9.38, 0.534], [3.951, 7.486, 5.031], [9.496, 6.095, 3.848], [3.043, 0.173, 1.852], [10.597, 10.462, 9.451]], "O": [[8.247, 7.555, 1.874], [1.263, 6.656, 10.911], [0.117, 1.979, 9.566], [9.493, 5.613, 8.028], [1.782, 4.739, 1.593], [1.883, 2.304, 0.448], [5.401, 7.065, 9.888], [3.251, 5.405, 3.485], [6.994, 0.587, 4.225], [2.346, 2.764, 8.865], [5.48, 3.564, 6.057], [6.251, 5.266, 7.921], [7.311, 5.307, 10.285], [9.537, 0.17, 4.185], [8.364, 7.352, 6.058], [3.722, 6.504, 0.836], [7.493, 3.182, 0.556], [1.999, 8.997, 9.055], [9.263, 5.295, 1.175], [0.495, 9.692, 3.926], [8.11, 9.69, 9.763], [10.106, 8.042, 10.517], [10.854, 5.99, 6.096], [8.62, 1.264, 9.772], [3.841, 4.349, 7.803], [4.222, 10.083, 8.211], [7.628, 7.329, 8.559], [5.668, 9.52, 4.237], [7.395, 0.429, 0.744], [6.736, 5.42, 1.809], [2.998, 4.788, 10.216], [7.541, 4.986, 5.49], [8.814, 2.343, 5.184], [9.643, 1.069, 7.428], [5.707, 7.885, 1.478], [8.265, 2.078, 2.617], [4.524, 1.747, 7.636]], "Si": [[5.381, 7.996, 4.504], [7.076, 1.843, 1.509], [6.834, 4.218, 6.733], [2.755, 1.637, 4.633], [5.337, 0.284, 7.911], [2.771, 9.556, 1.338], [2.215, 4.194, 3.07], [9.581, 9.085, 9.374], [1.086, 10.076, 9.997], [0.376, 7.885, 0.448], [0.084, 5.746, 4.523], [1.696, 1.814, 9.951], [5.652, 0.01, 4.955], [2.495, 4.378, 8.727], [6.616, 6.253, 9.16], [4.687, 7.647, 0.214], [0.909, 8.313, 3.177], [9.512, 6.584, 2.193], [8.39, 1.341, 4.015], [0.113, 0.299, 3.726], [3.365, 9.916, 9.532], [2.914, 6.992, 3.811], [9.168, 2.547, 6.762], [8.053, 6.334, 4.819], [10.876, 4.957, 7.4], [7.472, 0.135, 10.165], [6.788, 6.984, 2.243], [0.931, 2.957, 5.517], [8.945, 7.104, 7.615], [10.008, 0.979, 9.053], [4.101, 3.094, 6.791], [4.216, 1.285, 2.585], [1.767, 1.395, 1.794], [2.413, 5.654, 0.406], [7.775, 4.765, 0.727]], "Sr": [[1.552, 7.643, 7.044], [8.515, 10.037, 6.272], [6.084, 2.969, 9.487]]}}, "structure_relaxed_by_dft": {"cubic_cell_side_angstrom": 11.014, "positions_angstrom": {"N": [[0.876, 4.208, 4.234], [6.104, 10.807, 6.537], [1.041, 1.266, 4.899], [6.712, 7.07, 3.954], [2.279, 0.244, 9.852], [1.293, 5.329, 8.12], [10.893, 7.521, 2.017], [2.749, 2.469, 2.982], [9.876, 8.454, 7.832], [2.708, 2.852, 5.825], [1.231, 7.022, 4.287], [6.038, 0.499, 9.396], [7.833, 3.161, 7.521], [0.276, 0.936, 2.218], [4.236, 0.82, 4.329], [5.483, 1.966, 1.873], [3.887, 9.144, 10.999], [2.57, 8.321, 2.601], [10.726, 3.387, 6.701], [1.198, 9.375, 0.547], [3.959, 7.503, 5.03], [9.493, 6.086, 3.839], [3.041, 0.182, 1.842], [10.567, 10.457, 9.455]], "O": [[8.253, 7.551, 1.859], [1.273, 6.647, 10.89], [0.088, 1.981, 9.588], [9.483, 5.608, 8.035], [1.789, 4.745, 1.607], [1.899, 2.319, 0.443], [5.39, 7.054, 9.873], [3.269, 5.396, 3.505], [6.995, 0.619, 4.252], [2.307, 2.768, 8.834], [5.472, 3.553, 6.043], [6.249, 5.27, 7.891], [7.302, 5.285, 10.251], [9.525, 0.164, 4.17], [8.349, 7.336, 6.054], [3.725, 6.497, 0.836], [7.486, 3.175, 0.544], [1.975, 8.999, 9.048], [9.263, 5.285, 1.151], [0.489, 9.68, 3.904], [8.088, 9.67, 9.775], [10.102, 8.03, 10.505], [10.836, 5.994, 6.095], [8.57, 1.252, 9.747], [3.848, 4.338, 7.81], [4.189, 10.065, 8.185], [7.62, 7.331, 8.551], [5.698, 9.523, 4.236], [7.393, 0.421, 0.763], [6.733, 5.425, 1.783], [2.998, 4.767, 10.213], [7.55, 4.963, 5.473], [8.856, 2.349, 5.172], [9.642, 1.067, 7.424], [5.695, 7.891, 1.485], [8.262, 2.094, 2.617], [4.522, 1.737, 7.632]], "Si": [[5.398, 7.999, 4.507], [7.076, 1.845, 1.512], [6.827, 4.206, 6.712], [2.754, 1.628, 4.632], [5.318, 0.268, 7.917], [2.77, 9.549, 1.341], [2.22, 4.196, 3.084], [9.559, 9.073, 9.371], [1.065, 10.075, 10.003], [0.383, 7.873, 0.445], [0.085, 5.742, 4.521], [1.677, 1.825, 9.942], [5.654, 0.017, 4.967], [2.492, 4.38, 8.72], [6.606, 6.249, 9.138], [4.683, 7.647, 0.213], [0.914, 8.296, 3.168], [9.512, 6.568, 2.181], [8.396, 1.352, 4.012], [0.113, 0.297, 3.714], [3.349, 9.916, 9.524], [2.925, 6.991, 3.815], [9.168, 2.55, 6.761], [8.053, 6.32, 4.806], [10.871, 4.965, 7.402], [7.436, 0.117, 10.173], [6.789, 6.99, 2.234], [0.929, 2.952, 5.526], [8.938, 7.1, 7.606], [9.979, 0.978, 9.055], [4.098, 3.087, 6.791], [4.216, 1.281, 2.581], [1.766, 1.41, 1.791], [2.418, 5.644, 0.408], [7.774, 4.758, 0.709]], "Sr": [[1.556, 7.66, 7.031], [8.503, 10.029, 6.25], [6.105, 2.958, 9.46]]}}, "run_times": ["melt and quench on the learned potential PET-MAD-S 1.6 (with VASP's single points, to correct its pressure), 6 runs (99 to 100 atoms): 3,625 to 7,124 s each on 4 vCPUs (AMD EPYC, Intel Xeon).", "r²SCAN+rVV10 relaxation in VASP, 6 runs (99 to 100 atoms): 233 to 699 s each on 16 vCPUs (AMD EPYC).", "r²SCAN response to a field in VASP, 4 runs (99 to 100 atoms): 870 to 1,582 s each on 16 vCPUs (AMD EPYC).", "r²SCAN response to a field in VASP (again, by damped steps, as the Born charges had missed their sum rule) (100 atoms): 2,445 s on 16 vCPUs (AMD EPYC).", "r²SCAN+rVV10 force constants in VASP, 4 runs (99 to 100 atoms): 522 to 608 s each on 16 vCPUs (AMD EPYC, Intel Xeon).", "r²SCAN+rVV10 elastic constants in VASP, 6 runs (99 to 100 atoms): 668 to 1,102 s each on 16 vCPUs (AMD EPYC).", "HSE06 levels in VASP, 4 runs (99 to 100 atoms): 113 to 273 s each on 16 vCPUs (AMD EPYC).", "r²SCAN optical spectrum in VASP, 4 runs (99 to 100 atoms): 523 to 1,434 s each on 16 vCPUs (AMD EPYC)."]}